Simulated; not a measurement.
{"title": "The residual resistivity of amorphous Ru36Al54N10", "composition, at.%": {"Ru": 35.7, "Al": 54.3, "N": 10.0}, "series": ["The residual resistivity of amorphous Ru–Al–N with Ru:Al about 2:3", "The residual resistivity of amorphous Ru–Al–N with about 10 at.% N"], "method": "The Kubo–Greenwood formula, summed by our own script on the levels and velocities of plane-wave PAW DFT in VASP 6.6.1, in r²SCAN, PBEsol and LDA, all on structures that PBEsol relaxed at 520 eV on 2×2×2 k-points. Each method has one self-consistent run on each cell, on 8 other inequivalent k-points, at 400 eV, with a Gaussian smearing of 0.1 eV and the PBE PAW datasets N, Al and Ru. The runs have no spin, and no moments were tried. A periodic cell conducts perfectly by itself, so each one's conductivity, as a mean over directions, was summed with an added scattering rate η of 0.1 to 0.5 eV (a Lorentzian's half width), and fitted to 1/(ρ + aη) + cη. The result is the cells' mean ρ, and the extrapolation is our own. The atoms are at rest, so it leaves out phonons, as well as grain boundaries, surfaces, spin–orbit coupling and localisation beyond the cell.", "structures found by": "Three glasses of 140 atoms in a cube were quenched on the learned potential PET-MAD-XS, which has no spin, with every mass set to 40 u. Each random packing was held at 4200 K for 4 ps, cooled to 1260 K at a fixed volume, in 20 ps, and then further at zero pressure. The learned potential PET-MAD relaxed its atoms, and PBEsol then relaxed those and its volume. That is a far faster quench than any real one, and a deposited film may be less dense, differently ordered, partly crystalline or of several phases.", "our tests": "We haven't tested the size of the glass's cell, or the speed of its quench.", "lab check": "This method missed its lab check on glasses. r²SCAN (or PBEsol, for one with moments) was off by a factor of 1.5 on average, where our limit for passing is 1.35, against the measured resistivities of 14 amorphous alloys of transition metals with Si, Al or N. It was too low for 12 of them, and sevenfold too low for the richest in Si. It also put two of Ti with Si in the wrong order, among three pairs that differ only in composition. All were of two elements, only one had N, and none had Cu, Ru, Rh, Ir, B, C, O or two transition metals.", "doubts": ["Some of these results are doubtful; see the notes after them."], "results": {"r²SCAN": {"the residual resistivity, in µΩ·cm": 347, "the same from each cell alone, µΩ·cm": [357, 380, 304], "the same from η of 0.2 to 0.6 eV, µΩ·cm": 338, "states at the Fermi level, per eV and atom": 0.41}, "PBEsol": {"the residual resistivity, in µΩ·cm": 319, "the same from each cell alone, µΩ·cm": [325, 350, 282], "the same from η of 0.2 to 0.6 eV, µΩ·cm": 311, "states at the Fermi level, per eV and atom": 0.45}, "LDA": {"the residual resistivity, in µΩ·cm": 316, "the same from each cell alone, µΩ·cm": [322, 346, 279], "the same from η of 0.2 to 0.6 eV, µΩ·cm": 308, "states at the Fermi level, per eV and atom": 0.45}}, "the methods' range, as % of their mean": 9, "each element's rough share of the states at the Fermi level within the atoms' spheres, in r²SCAN, %": {"Ru": 92, "Al": 6, "N": 2}, "the relaxed cells, in PBEsol": {"density, g/cm³": 6.32, "shortest and typical distance from an atom of the first element to the nearest of the second, Å": {"N–N": [2.63, 2.81], "N–Ru": [1.92, 2.35], "N–Al": [1.82, 1.88], "Ru–Ru": [2.38, 2.76], "Ru–Al": [2.33, 2.45], "Al–Al": [2.4, 2.66]}}, "the first cell": {"vectors, Å": [[12.429, 0.0, 0.0], [0.0, 12.429, 0.0], [0.0, 0.0, 12.429]], "atoms, Å": [["N", 1.07, 5.58, 0.02], ["N", 2.92, 3.89, 11.61], ["N", 11.32, 12.36, 7.54], ["N", 3.07, 8.02, 3.44], ["N", 5.83, 3.51, 11.13], ["N", 6.36, 5.38, 2.29], ["N", 3.29, 7.21, 10.9], ["N", 11.15, 7.59, 7.76], ["N", 4.69, 1.06, 12.07], ["N", 9.89, 6.09, 5.75], ["N", 8.68, 6.97, 3.34], ["N", 3.9, 6.18, 1.22], ["N", 4.9, 10.07, 4.52], ["N", 4.5, 3.26, 1.63], ["Al", 5.07, 0.8, 10.24], ["Al", 9.38, 0.75, 3.9], ["Al", 2.62, 6.9, 9.12], ["Al", 1.68, 10.53, 9.08], ["Al", 7.21, 4.58, 11.73], ["Al", 12.27, 8.16, 10.9], ["Al", 8.96, 10.46, 4.31], ["Al", 0.83, 11.59, 1.58], ["Al", 0.18, 2.8, 9.77], ["Al", 3.07, 2.49, 2.61], ["Al", 7.34, 11.39, 7.58], ["Al", 6.78, 7.15, 3.24], ["Al", 3.19, 0.25, 0.54], ["Al", 0.1, 5.33, 10.87], ["Al", 0.26, 6.33, 1.51], ["Al", 11.42, 10.46, 9.48], ["Al", 10.76, 5.01, 4.25], ["Al", 4.66, 5.85, 5.48], ["Al", 11.87, 8.54, 2.8], ["Al", 9.67, 7.73, 4.78], ["Al", 11.78, 3.63, 7.51], ["Al", 4.0, 7.97, 1.83], ["Al", 5.64, 3.51, 9.24], ["Al", 2.09, 9.51, 2.72], ["Al", 0.77, 8.61, 5.92], ["Al", 2.25, 8.77, 11.35], ["Al", 7.55, 10.92, 2.04], ["Al", 2.22, 6.39, 3.7], ["Al", 11.7, 6.17, 6.66], ["Al", 6.64, 7.67, 6.04], ["Al", 4.4, 2.99, 12.23], ["Al", 9.62, 12.32, 8.44], ["Al", 0.1, 0.94, 11.83], ["Al", 2.79, 3.78, 9.74], ["Al", 3.87, 11.57, 5.19], ["Al", 10.68, 9.37, 7.26], ["Al", 11.46, 10.78, 12.11], ["Al", 9.22, 8.12, 10.53], ["Al", 2.9, 5.79, 12.11], ["Al", 1.19, 11.04, 4.83], ["Al", 2.08, 6.17, 6.44], ["Al", 8.79, 2.13, 10.69], ["Al", 4.35, 9.27, 8.68], ["Al", 7.91, 3.19, 7.71], ["Al", 5.15, 0.82, 3.3], ["Al", 8.31, 5.01, 5.4], ["Al", 5.76, 6.37, 0.8], ["Al", 10.7, 8.41, 0.56], ["Al", 8.79, 0.3, 0.43], ["Al", 2.36, 0.84, 9.77], ["Al", 5.27, 3.38, 6.41], ["Al", 1.41, 1.61, 4.51], ["Al", 7.79, 12.03, 10.64], ["Al", 1.27, 3.63, 0.19], ["Al", 9.96, 2.78, 5.9], ["Al", 4.35, 11.82, 7.89], ["Al", 3.79, 8.6, 5.05], ["Al", 8.25, 5.12, 2.27], ["Al", 8.29, 7.54, 0.61], ["Al", 10.31, 4.33, 9.83], ["Al", 10.57, 10.93, 2.22], ["Al", 10.52, 11.91, 5.85], ["Al", 9.08, 7.39, 7.54], ["Al", 2.09, 0.37, 7.03], ["Al", 8.01, 5.85, 9.3], ["Al", 11.11, 3.93, 1.67], ["Al", 7.01, 9.49, 11.16], ["Al", 4.76, 8.29, 11.55], ["Al", 6.35, 3.17, 2.02], ["Al", 3.95, 10.91, 10.91], ["Al", 9.99, 5.48, 12.17], ["Al", 5.31, 6.38, 9.3], ["Al", 4.87, 10.69, 2.59], ["Al", 2.11, 3.14, 7.1], ["Al", 4.28, 4.88, 2.55], ["Al", 7.12, 2.26, 4.68], ["Ru", 7.01, 1.22, 8.83], ["Ru", 12.21, 1.35, 6.43], ["Ru", 2.76, 12.3, 3.02], ["Ru", 6.6, 5.44, 7.25], ["Ru", 3.05, 4.2, 4.71], ["Ru", 0.73, 1.77, 1.78], ["Ru", 8.67, 3.09, 0.7], ["Ru", 1.02, 4.17, 2.97], ["Ru", 8.87, 10.17, 9.27], ["Ru", 3.45, 10.11, 0.68], ["Ru", 6.83, 8.31, 8.6], ["Ru", 5.85, 0.77, 6.35], ["Ru", 6.77, 1.79, 12.05], ["Ru", 12.43, 6.76, 4.37], ["Ru", 7.12, 12.01, 4.58], ["Ru", 10.23, 2.2, 8.72], ["Ru", 4.38, 7.49, 7.15], ["Ru", 0.6, 9.22, 0.68], ["Ru", 11.9, 0.08, 3.69], ["Ru", 0.19, 10.93, 7.12], ["Ru", 1.54, 11.42, 11.36], ["Ru", 0.53, 4.12, 5.44], ["Ru", 7.44, 1.05, 2.34], ["Ru", 8.99, 10.22, 12.38], ["Ru", 5.92, 10.87, 9.53], ["Ru", 0.52, 8.32, 8.52], ["Ru", 10.24, 6.43, 2.02], ["Ru", 2.74, 9.98, 6.91], ["Ru", 9.02, 8.9, 2.49], ["Ru", 11.22, 9.74, 4.79], ["Ru", 3.98, 1.86, 8.21], ["Ru", 6.26, 8.88, 1.24], ["Ru", 10.6, 1.35, 1.66], ["Ru", 6.27, 4.54, 4.24], ["Ru", 9.58, 4.89, 7.56], ["Ru", 3.73, 1.7, 5.22], ["Ru", 6.02, 11.74, 0.1], ["Ru", 11.58, 2.56, 3.83], ["Ru", 0.94, 5.12, 8.51], ["Ru", 8.45, 0.94, 6.47], ["Ru", 8.36, 9.44, 6.42], ["Ru", 10.91, 6.67, 9.53], ["Ru", 5.61, 10.06, 6.48], ["Ru", 11.07, 2.91, 11.76], ["Ru", 9.1, 3.2, 3.43], ["Ru", 3.86, 4.88, 7.88], ["Ru", 6.71, 9.43, 4.11], ["Ru", 6.89, 6.97, 11.18], ["Ru", 0.04, 0.36, 9.09], ["Ru", 10.3, 0.04, 10.84]]}, "notes_on_the_results": {"doubts": ["Above about 300 µΩ·cm, localisation and the functionals' too small gaps matter, so the true value may be far higher."]}, "run_times": ["melting and quenching, on the learned potential PET-MAD-XS, 3 runs (140 atoms): 894 to 1,038 s each on 4 vCPUs (Intel Xeon).", "relaxations with the learned potential PET-MAD, and not DFT, 3 runs (140 atoms): 46 to 89 s each on 4 vCPUs (AMD EPYC).", "PBEsol relaxation, in VASP, 5 runs (140 atoms): 315 to 2,250 s each on 32 vCPUs (AMD EPYC, Intel Xeon).", "r²SCAN single point with optical matrix elements, in VASP, 3 runs (140 atoms): 678 to 914 s each on 32 vCPUs (AMD EPYC, Intel Xeon).", "PBEsol single point with optical matrix elements, in VASP, 3 runs (140 atoms): 516 to 624 s each on 32 vCPUs (AMD EPYC, Intel Xeon).", "LDA single point with optical matrix elements, in VASP, 3 runs (140 atoms): 401 to 800 s each on 32 vCPUs (AMD EPYC, Intel Xeon)."]}